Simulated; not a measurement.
{"formula": "MnFeB", "space_group": "Pnma", "property": "plasma frequency and Fermi velocity", "method": {"name": "r²SCAN", "program": "The DFT code and BoltzTraP2 26.3.1", "known_error": "In our tests on 28 metals, its plasma frequencies missed the measured ones by 13% in the median and were mostly too high, most of all in the magnets Fe and FeSn, at 1.7 and 2.6 times the measured."}, "notes": ["BoltzTraP2 interpolated the bands from 762 irreducible k-points. The sums over the Fermi surface are at 300 K, without spin–orbit coupling. The plasma frequency is Drude's, unscreened. All electrons are taken to have one mean free path λ, which isn't calculated. Correlations that make electrons heavier are left out.", "These are the figures of the magnetic order that is given, and can change much with that order.", "The remaining notes are on the crystal's structure and ground state.", "r²SCAN puts the magnetic metals Cr, Fe and Co too low in energy beside many of their compounds, so one that has been made can seem unstable, most of all where that element is among its competing phases.", "r²SCAN can give a metal moments that are too large, or that the real one lacks, and can choose the wrong order."], "values": {"plasma_frequency_eV": 3.9, "rms_fermi_velocity_1e5_m_per_s": 3.88, "resistivity_times_mean_free_path_1e-16_ohm_m2": 13.1, "lowest_plasma_frequency_eV": 3.53, "highest_plasma_frequency_eV": 4.3, "resistivity_times_mean_free_path_along_best_axis_1e-16_ohm_m2": 10.4, "resistivity_times_mean_free_path_along_worst_axis_1e-16_ohm_m2": 16.0, "spin_polarisation_of_current_percent": 34}, "structure": {"cell": {"a": 5.67, "b": 2.96, "c": 6.812}, "sites": [["Mn", "4c", 0.026, 0.25, 0.1699], ["Fe", "4c", 0.1457, 0.25, 0.5577], ["B", "4c", 0.2677, 0.25, 0.8589]], "relaxed_in": "r²SCAN", "starting_structure": "a calculated one from the Open Quantum Materials Database"}, "ground_state": {"method": "r²SCAN", "program": "dft", "energy_above_hull_meV_per_atom": 43, "magnetic_order": "ferromagnetic"}, "notes_on_the_results": {"notes": ["The plasma frequency is 4.30 eV along b, 3.83 along c and 3.53 along a, with a root mean square of 3.90.", "The resistivity times λ is 10.4 × 10⁻¹⁶ Ω m² along b, 14.2 along c and 16.0 along a, with a harmonic mean of 13.1.", "The mean plasma frequency is 3.19 eV for the majority spin and 2.24 eV for the minority spin, which add in squares. In these sums the two spins have 0.25 and 0.12 states per eV and atom, with root-mean-square velocities of 3.83 and 3.99 × 10⁵ m/s. With one relaxation time, the current's spin polarisation is 34%, in favour of the majority spin."]}, "run_times": {"this_property": ["r²SCAN single point with band energies, 6 runs (12 atoms, 720 k-points, spin-polarised): from 17 s (bands at 117 k-points) to 32 s (bands at 381 k-points) on 16 vCPUs, summing to 2.6 min.", "BoltzTraP2, band interpolation and Boltzmann transport, 3 runs (12 atoms, 13 bands): from 4 s (117 irreducible k-points) to 8 s (762 irreducible k-points) on 4 vCPUs (Intel Xeon), summing to 17 s.", "Together these used 42 vCPU-minutes."]}}